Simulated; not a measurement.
{"formula": "KTlZrTe3", "space_group": "P2_1/m", "property": "Bader charges", "method": {"name": "r²SCAN+rVV10, with Bader's analysis of the density", "program": "our DFT code", "known_error": "In our tests on over 100 crystals, our DFT code's and VASP's mean charges of an element differed by 0.01 e in the median, and by about 0.3 e at most, in perchlorates, where our DFT code's match a calculation with all the electrons."}, "notes": ["Sites are numbered by element in the order of the structure's list, and are given only where an element's atoms differ by 0.05 e or more.", "A Bader charge is not an oxidation state: in a salt it's usually smaller, and in an alloy it also counts how the atoms share the space.", "Our own script averages the atoms' charges, and gives any maximum of the density on a bond between two like atoms of a non-metal or metalloid to those atoms.", "The values leave out spin–orbit coupling."], "caution": "The crystal's structure or ground state is in some doubt; see the notes after the results.", "values": {"mean_charges_e": {"K": 0.79, "Tl": 0.45, "Zr": 1.81, "Te": -1.02}, "charges_of_unlike_sites_e": {"Te1": -0.96, "Te2": -1.1, "Te3": -1.0}, "mean_basin_volumes_Å3": {"K": 22.4, "Tl": 30.9, "Zr": 15.7, "Te": 44.6}}, "structure": {"cell": {"a": 8.459, "b": 4.23, "c": 11.377, "beta": 95.36}, "sites": [["K", "2e", 0.2479, 0.25, 0.482], ["Tl", "2e", 0.936, 0.25, 0.8554], ["Zr", "2e", 0.5946, 0.25, 0.1706], ["Te", "2e", 0.3069, 0.25, 0.9871], ["Te", "2e", 0.5631, 0.25, 0.7051], ["Te", "2e", 0.8872, 0.25, 0.3063]], "relaxed_in": "r²SCAN+rVV10", "starting_structure": "a calculated one from the Open Quantum Materials Database"}, "ground_state": {"method": "r²SCAN+rVV10", "program": "our DFT code", "energy_above_hull_meV_per_atom": 0, "magnetic_order": "none"}, "notes_on_the_results": {"notes": ["The remaining notes are on the crystal's structure and ground state.", "In r²SCAN+rVV10, a gap as narrow as this crystal's is often half the real one, or less."]}, "run_times": {"this_property": ["Our DFT code, r²SCAN+rVV10 single point with Bader charges (12 atoms, 100 k-points): 30 s on 16 vCPUs (Intel Xeon)."]}}